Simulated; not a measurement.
{"formula": "YAgS2", "space_group": "P3m1", "property": "band gap under pressure", "method": {"name": "r²SCAN, from cells of slightly less and more volume with the shape and atoms relaxed, at 0 K", "program": "dft", "known_error": "In our tests of r²SCAN on nine mostly stiff crystals without moments, the gap's dE/d ln V was on average 1.0 eV from the measured one and its dE/dP 7 meV per GPa, though a soft crystal's error per GPa can be many times that."}, "notes": ["The remaining notes are on the crystal's structure and ground state.", "r²SCAN puts Cu's and Ag's filled d levels too high, so such a compound's gap is typically 0.6 to 1.1 eV too narrow, and can close."], "caution": "The crystal's structure or ground state is in some doubt; see the notes after the results.", "values": {"gap_slope_with_pressure_meV_per_GPa": -31.2, "gap_slope_with_log_volume_eV": 2.05, "least_direct_gap_slope_with_log_volume_eV": -2.17, "hydrostatic_bulk_modulus_GPa": 65.7}, "structure": {"cell": {"a": 4.033, "c": 6.634}, "sites": [["Ag", "1a", 0, 0, 0], ["Y", "1b", "1/3", "2/3", 0.4217], ["S", "1a", 0, 0, 0.6283], ["S", "1c", "2/3", "1/3", 0.1869]], "relaxed_in": "r²SCAN", "starting_structure": "a calculated one from the Open Quantum Materials Database"}, "ground_state": {"method": "r²SCAN", "program": "dft", "energy_above_hull_meV_per_atom": 8, "band_gap_eV": 2.51, "magnetic_order": "none"}, "notes_on_the_results": {"notes": ["With 2% less and more volume (steps of 0.02 in ln V), and the shape and atoms relaxed, the pressure changes by +1.37 and −1.25 GPa, which is a bulk modulus of 65.7 GPa. Each 1% of volume changes a by 0.30% and c by 0.39%.", "The r²SCAN gap changes by −41 meV when squeezed and by +41 meV when stretched, so dE/d ln V is 2.05 eV and dE/dP is −31.2 meV per GPa.", "The least direct gap changes by +44 meV when squeezed and by −43 meV when stretched, so its dE/d ln V is −2.17 eV and its dE/dP is 33.1 meV per GPa.", "The remaining notes are on the crystal's structure and ground state.", "The crystal lies 8 meV per atom above another structure of this formula, one built by analogy with a form of YCuS₂, in space group Pnma."]}, "run_times": {"this_property": ["r²SCAN relaxation in a fixed cell, 5 runs (4 atoms, 450 k-points): from 9 s (1 step) to 22 s (4 steps) on 4 vCPUs (AMD EPYC), summing to 85 s.", "r²SCAN single point with band energies, 3 runs (4 atoms, 144 k-points): from 6 s to 9 s (both of those: bands at 53 k-points) on 4 vCPUs (AMD EPYC), summing to 21 s.", "Together these used 7.1 vCPU-minutes."]}}